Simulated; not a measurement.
{"formula": "LaMgAg", "space_group": "P-62m", "property": "surface energy and work function", "of": {"face": "(0 0 0 1)", "terminations": ["La3Ag, with Mg3Ag2 at 2.15 Å beneath it as cut", "Mg3Ag2, with La3Ag at 2.15 Å beneath it as cut"]}, "method": {"name": "r²SCAN on a slab", "program": "dft", "known_error": "In our r²SCAN tests, work functions were 0.2 eV too low on average and up to 0.7 (37 faces of 16 crystals), and five elements' mean surface energies within 21% of measurement; compounds' are untested."}, "notes": ["The surface stress is rough: in our test on one face of a metal, it went from 0.8 to 1.9 N/m with the mesh and the thickness.", "The cut breaks 16.3 La–Mg (3.50 to 3.60 Å), 10.9 La–Ag (3.22 Å) and 5.4 Mg–Ag (2.86 Å) bonds per nm², for the two new faces together.", "The slab's two sides differ, so its energy and stress are their means, and any pair of numbers is in the order of the terminations.", "The slab is bare and stoichiometric. A learned potential (PET-OMat) chose its cut and starting positions, from which r²SCAN relaxed it, with its middle held. A reconstruction may have been missed, and no other thickness was tried."], "values": {"mean_surface_energy_J_per_m2": 0.93, "work_function_eV": [2.76, 3.62], "mean_tensile_surface_stress_averaged_over_directions_N_per_m": 0.8, "outer_atoms_move_out_from_slab_middle_A": [{"La": -0.18, "Ag": -0.1}, {"Mg": 0.01, "Ag": -0.07}]}, "structure": {"cell": {"a": 7.976, "c": 4.301}, "sites": [["La", "3f", 0.4176, 0, 0], ["Mg", "3g", 0.7645, 0, 0.5], ["Ag", "1a", 0, 0, 0], ["Ag", "2d", "1/3", "2/3", 0.5]], "relaxed_in": "r²SCAN", "starting_structure": "a calculated one from the Materials Project", "slab": {"atoms": 27, "thickness_A": 12.9, "surface_cell": {"a": 7.98, "b": 7.98, "gamma": 120.0}}}, "ground_state": {"method": "r²SCAN", "program": "dft", "energy_above_hull_meV_per_atom": 0, "magnetic_order": "none"}, "run_times": {"this_property": ["The learned potential PET-OMat, first guess at the structure, which DFT may not use (9 atoms): 12 s on 4 vCPUs (AMD EPYC).", "The learned potential PET-OMat, screening and relaxations of candidate slabs, 3 runs (at most 112 atoms): from 23 s (1 face) to 2.9 min (10 faces) on 16 vCPUs, summing to 3.8 min.", "r²SCAN relaxation in a fixed cell, 4 runs (cell with vacuum): from 40 s (18 atoms, 45 k-points, 4 steps) to 4.3 min (72 atoms, 8 k-points, 4 steps) on 16 vCPUs (AMD EPYC), summing to 7.0 min.", "r²SCAN single point, 5 runs: from 36 s (27 atoms, 49 k-points, cell with vacuum) to 6.6 min (72 atoms, 18 k-points, cell with vacuum) on 16 vCPUs (AMD EPYC), summing to 12 min.", "r²SCAN single point, 3 runs (9 atoms): from 1.9 min (784 k-points) to 4.9 min (828 k-points) on 4 vCPUs (AMD EPYC), summing to 8.7 min.", "Together these used 6.7 vCPU-hours.", "These runs were for 4 cuts of its faces together."]}}